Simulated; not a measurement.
{"formula": "SrSnSe2", "space_group": "P2_1/c", "property": "relaxed structure and formation energy", "method": {"name": "r²SCAN+rVV10", "program": "dft"}, "notes": ["The values with spin–orbit coupling rest on a further run, with no atom moved. All the others leave it out.", "The hull is built from a list of measured and predicted phases of these elements, in the same method. Most of those were relaxed by a learned potential and then loosely by DFT, which in a few left the potential's cell as it was.", "A label such as Se1 counts that element's sites, in the structure's order.", "The formation energy is relative to fcc Sr (ferromagnetic in r²SCAN+rVV10, unlike the real metal; the moments lower that metal by about 8 meV per Sr atom), grey Sn and trigonal Se.", "The gap in r²SCAN+rVV10 is typically 20 to 30% too narrow, by our tests."], "structure": {"cell": {"a": 6.181, "b": 12.275, "c": 6.206, "beta": 94.65}, "sites": [["Sr", "4e", 0.0344, 0.1242, 0.2638], ["Sn", "4e", 0.4795, 0.63, 0.7103], ["Se", "4e", 0.0774, 0.1235, 0.7674], ["Se", "4e", 0.462, 0.6478, 0.1529]], "relaxed_in": "r²SCAN+rVV10", "before_relaxation": {"source": "a guess, made by putting other elements into a known structure and scaling its cell", "space_group": "P2_1/c", "cell": {"a": 6.24, "b": 12.448, "c": 6.394, "beta": 97.06}, "sites": [["Sr", "4e", 0.0567, 0.1204, 0.2589], ["Sn", "4e", 0.4588, 0.6307, 0.6982], ["Se", "4e", 0.1249, 0.1239, 0.7668], ["Se", "4e", 0.4301, 0.6619, 0.1084]]}}, "values": {"formation_energy_eV_per_atom": -1.424, "energy_above_hull_meV_per_atom": 9, "cohesive_energy_eV_per_atom": 4.13, "band_gap_eV": 1.27, "gap_is_direct": false, "least_direct_gap_eV": 1.33, "density_g_per_cm3": 5.16, "volume_Å3_per_atom": 29.33, "magnetic_order": "none", "formation_energy_with_spin_orbit_eV_per_atom": -1.418, "band_gap_with_spin_orbit_eV": 1.23, "least_direct_gap_with_spin_orbit_eV": 1.27, "dimensions_of_bonding": 3, "is_polar": false, "nearest_neighbours_Å": {"Sn–Se": 2.73, "Sr–Se": 3.11}, "neighbours": {"Sr": "6 Se at 3.11 to 3.17 Å [SrSe₆ octahedron, angles 80 to 109°]", "Sn": "6 Se (3 at 2.73 to 2.77 and 3 at 3.46 to 3.53 Å) [SnSe₃ trigonal pyramid]", "Se1": "2 Sn at 2.73 and 3.46 Å and 4 Sr (2 at 3.11 and 2 at 3.12 Å)", "Se2": "4 Sn (2 at 2.75 to 2.77 and 2 at 3.46 to 3.53 Å, the nearest two 102° apart) and 2 Sr at 3.13 and 3.17 Å"}, "lowest_mixture_of_other_formulas": [{"formula": "SnSe", "space_group": "Pnma", "share_of_atoms": 0.5, "formation_energy_eV_per_atom": -0.478, "structure_is_from": "the Materials Project"}, {"formula": "SrSe", "space_group": "Fm-3m", "share_of_atoms": 0.5, "formation_energy_eV_per_atom": -2.388, "structure_is_from": "the Materials Project"}], "energy_above_that_mixture_meV_per_atom": 9}, "notes_on_the_results": {"notes": ["DFT reaches this structure both by itself and after a learned potential has taken the relaxation's first steps. No distortion of lower symmetry was looked for, except any that an order of spins or orbitals brings, so the crystal may be unstable against one.", "Through its 6 Se, Sr shares edges with 4 Sr and 8 Sn, and corners with 6 Sr (Sr–Se–Sr 158 to 170°). Through its 6 Se, Sn shares edges with 8 Sr and 4 Sn, and corners with 6 Sn (Sn–Se–Sn 158 to 174°).", "Another structure of this formula, one from Alexandria in space group Cm, lies 9 meV per atom above the crystal.", "No moments survive from a start with parallel spins.", "The band gap is indirect, from a point near k = (0.48, 0, −0.37) to a point near k = (0.4, 0, 0.4). At their nearest, the two edges' k-points lie 0.13 Å⁻¹ apart. The least direct gap lies at a point near k = (0.5, 0, −0.39). Here k is in the reciprocal axes of the conventional cell."], "on_the_method": {"known_error": "On compounds with a large volume per atom in our tests, it missed measured formation enthalpies by 0.06 eV per atom and volumes by 1.7% on average. Its competing phases and elements may have used any of our builds. Put on one zero, their energies agreed within 0.13 meV per atom in nine of ten, but about one magnetic run in fifty ended in another state."}}, "run_times": {"relaxation_and_ground_state": ["The learned potential PET-MAD, first guess at the structure, which DFT may not use (16 atoms): 17 s on 4 vCPUs (AMD EPYC).", "r²SCAN+rVV10 single point, 3 runs (16 atoms): from 14 s (16 k-points) to 30 s (18 k-points, spin-polarised) on 4 vCPUs (AMD EPYC), summing to 74 s.", "r²SCAN+rVV10 single point (16 atoms, 84 k-points): 13 s on 16 vCPUs (AMD EPYC).", "r²SCAN+rVV10 relaxation, 3 runs (16 atoms): from 16 s (18 k-points, 7 steps) to 17 s (12 k-points, 9 steps) on 16 vCPUs (AMD EPYC), summing to 49 s.", "r²SCAN+rVV10 single point with band energies, 3 runs (16 atoms, 18 k-points): from 15 s (bands at 38 k-points) to 20 s (bands at 54 k-points) on 16 vCPUs (AMD EPYC), summing to 51 s.", "r²SCAN+rVV10 single point with band energies (16 atoms, 18 k-points, bands at 11 k-points): 21 s on 4 vCPUs (AMD EPYC).", "r²SCAN+rVV10+SOC single point with band energies (16 atoms, 16 k-points, bands at 17 k-points): 30 s on 16 vCPUs (AMD EPYC).", "Together these used 46 vCPU-minutes."]}}